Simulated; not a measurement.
{"formula": "K2PbCeBr8", "space_group": "P2/m", "property": "Bader charges", "method": {"name": "r²SCAN+rVV10, with Bader's analysis of the density", "program": "our DFT code", "known_error": "In our tests on over 100 crystals, our DFT code's and VASP's mean charges of an element differed by 0.01 e in the median, and by about 0.3 e at most, in perchlorates, where our DFT code's match a calculation with all the electrons."}, "notes": ["Sites are numbered by element in the order of the structure's list, and are given only where an element's atoms differ by 0.05 e or more.", "A Bader charge is not an oxidation state: in a salt it's usually smaller, and in an alloy it also counts how the atoms share the space.", "Our own script averages the atoms' charges, and gives any maximum of the density on a bond between two like atoms of a non-metal or metalloid to those atoms.", "The values leave out spin–orbit coupling.", "The remaining notes are on the crystal's structure and ground state.", "r²SCAN leaves the 4f electron of trivalent Ce at the Fermi level, which can make an insulator a metal. A partly filled 4f shell has several states in r²SCAN, and a calculation can end in one that is up to 0.1 eV per atom above the lowest.", "Without spin–orbit coupling, the gap in r²SCAN+rVV10 of a compound of Pb, Bi or Po can be far wider than the real one, as it is in PbTe and Bi₂Te₃."], "caution": "The crystal's structure or ground state is in some doubt; see the notes after the results.", "values": {"mean_charges_e": {"K": 0.85, "Pb": 1.24, "Ce": 2.06, "Br": -0.62}, "charges_of_unlike_sites_e": {"Br1": -0.71, "Br2": -0.61, "Br3": -0.59}, "mean_basin_volumes_Å3": {"K": 22.0, "Pb": 26.1, "Ce": 18.9, "Br": 43.5}}, "structure": {"cell": {"a": 6.545, "b": 8.987, "c": 7.67, "beta": 90.22}, "sites": [["K", "2i", 0, 0.2478, 0], ["Pb", "1g", 0.5, 0, 0.5], ["Ce", "1h", 0.5, 0.5, 0.5], ["Br", "2m", 0.2604, 0, 0.181], ["Br", "2n", 0.2834, 0.5, 0.1896], ["Br", "4o", 0.2513, 0.2716, 0.6297]], "relaxed_in": "r²SCAN+rVV10", "starting_structure": "a calculated one from the Alexandria database"}, "ground_state": {"method": "r²SCAN+rVV10", "program": "our DFT code", "energy_above_hull_meV_per_atom": 79, "magnetic_order": "none"}, "notes_on_the_results": {"notes": ["The basins leave out 3% of the cell, where the density is under 0.001 electrons per bohr³.", "The remaining notes are on the crystal's structure and ground state.", "Its Ce comes out tetravalent, with no moment, which is doubtful in a compound without N, O, F or Cl: in our tests Ce was trivalent in all 30 such compounds that had a gap and a measured structure, though most of their formulas ask for that. So the real crystal, if it exists, may have moments on Ce, and then a narrower gap or none, whatever the method's usual error."]}, "run_times": {"this_property": ["Our DFT code, r²SCAN+rVV10 single point with Bader charges (12 atoms, 90 k-points): 36 s on 16 vCPUs (Intel Xeon)."]}}